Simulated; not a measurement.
{"formula": "HgSb4S8", "space_group": "C2/c", "property": "a calculation that gave no result", "of": "the electronic and static permittivities, Born charges and optical vibrations at Γ", "method": {"name": "the dielectric response, starting from the crystal as relaxed in r²SCANh", "program": "our DFT code", "in_general": "Perturbation theory gives the electronic permittivity and, except in most magnets, the Born charges. Where it can't take the ground state's functional, another stands in. Harmonic vibrations give the ions' part. Against measurements, r²SCAN's electronic permittivity was typically 5% off (HSE06's 2%), at worst 31% high or 66% low, and the top frequency 3%. Across 120 crystals, r²SCAN's static permittivity was typically 4% off below 20, and 21% above. Our DFT code gives the electrons' response and force constants. A repeat uses VASP. Our own scripts take slopes where runs give only forces or Berry phases, impose symmetry and sum rules, find the modes, and apply Gonze and Lee's formulas."}, "notes": ["Its times may leave out other runs that it had begun."], "structure": {"cell": {"a": 22.011, "b": 4.138, "c": 30.395, "beta": 103.65}, "sites": [["Hg", "4a", 0, 0, 0], ["Hg", "4e", 0, 0.5021, 0.25], ["Sb", "8f", 0.071, 0.1059, 0.8686], ["Sb", "8f", 0.0719, 0.3953, 0.1183], ["Sb", "8f", 0.2157, 0.4161, 0.043], ["Sb", "8f", 0.2163, 0.1355, 0.7918], ["S", "8f", 0.0386, 0.0178, 0.6712], ["S", "8f", 0.0375, 0.4833, 0.4217], ["S", "8f", 0.0909, -0.0053, 0.5588], ["S", "8f", 0.0897, 0.4969, 0.3095], ["S", "8f", 0.1835, 0.4569, 0.2291], ["S", "8f", 0.1842, 0.0222, 0.9792], ["S", "8f", 0.2233, 0.0271, 0.6486], ["S", "8f", 0.2231, 0.4828, 0.8986]], "relaxed_in": "r²SCANh", "starting_structure": "a measured one from the Crystallography Open Database"}, "notes_on_the_results": {"notes": ["It was stopped before it finished."]}, "run_times": {"this_calculation": ["Our DFT code, r²SCANh DFPT Γ-point phonons with their ground state, unfinished (52 atoms, 12 k-points): 12 h on 32 vCPUs (Intel Xeon)."]}}